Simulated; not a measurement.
{"formula": "Au6ZnGa", "space_group": "P-1", "property": "Bader charges", "method": {"name": "r²SCAN, with Bader's analysis of the density", "program": "our DFT code", "known_error": "In our tests on over 100 crystals, our DFT code's and VASP's mean charges of an element differed by 0.01 e in the median, and by about 0.3 e at most, in perchlorates, where our DFT code's match a calculation with all the electrons."}, "notes": ["A Bader charge is not an oxidation state: in a salt it's usually smaller, and in an alloy it also counts how the atoms share the space.", "Our own script averages the atoms' charges, and gives any maximum of the density on a bond between two like atoms of a non-metal or metalloid to those atoms.", "Electrons between the atoms, as in an electride, count as an atom's unless the density has a maximum there.", "The values leave out spin–orbit coupling."], "values": {"mean_charges_e": {"Au": -0.25, "Zn": 0.67, "Ga": 0.81}, "mean_basin_volumes_Å3": {"Au": 19.7, "Zn": 11.9, "Ga": 12.5}}, "structure": {"cell": {"a": 5.452, "b": 5.407, "c": 5.409, "alpha": 72.94, "beta": 71.85, "gamma": 75.77}, "sites": [["Au", "2i", 0.026, 0.748, 0.4844], ["Au", "2i", 0.2487, 0.5218, 0.9854], ["Au", "2i", 0.4979, 0.0038, 0.7498], ["Zn", "1a", 0, 0, 0], ["Ga", "1h", 0.5, 0.5, 0.5]], "relaxed_in": "r²SCAN", "starting_structure": "a calculated one from the Alexandria database"}, "ground_state": {"method": "r²SCAN", "program": "our DFT code", "energy_above_hull_meV_per_atom": 72, "magnetic_order": "none"}, "run_times": {"this_property": ["Our DFT code, r²SCAN single point with Bader charges (8 atoms, 704 k-points): 34 s on 16 vCPUs (Intel Xeon)."]}}